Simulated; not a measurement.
{"formula": "NaCuPaSe4", "space_group": "P2_1/m", "property": "electric field gradients and quadrupole couplings", "method": {"name": "r²SCAN", "program": "dft", "known_error": "In our tests on 74 crystals, 83 quadrupole couplings of various elements lay typically 10% from the measured ones, and within 25% four times in five, though small ones can be far off."}, "notes": ["The gradients are for atoms at rest. Vzz is the tensor's principal value of largest size. A coupling is the size of eQVzz/h, for the isotope's tabulated quadrupole moment Q (Stone, IAEA, INDC(NDS)-0833, 2021). A site's number counts its element's sites in the structure's order.", "Spin–orbit coupling is left out, which can move the gradients at and beside Pa. In our tests it moved some heavy elements' by next to nothing, and Bi's in Bi₂Se₃ by over half.", "The remaining notes are on the crystal's structure and ground state.", "Few compounds of Pa have been made, so a missing competing phase is likelier than usual."], "caution": "Some of these results are doubtful; see the notes after them.", "structure": {"cell": {"a": 7, "b": 5.78, "c": 9.152, "beta": 114.08}, "sites": [["Na", "2e", 0.2438, 0.25, 0.0459], ["Cu", "2e", 0.4275, 0.25, 0.6834], ["Pa", "2e", 0.7906, 0.25, 0.5622], ["Se", "2e", 0.345, 0.25, 0.4056], ["Se", "2e", 0.7825, 0.25, 0.8595], ["Se", "4f", 0.1809, 0.5098, 0.7154]], "relaxed_in": "r²SCAN", "starting_structure": "a calculated one from the Alexandria database"}, "values": {"sites": {"Na": {"Vzz_1e21_V_per_m2": -0.63, "asymmetry": 0.84, "isotope": "23Na", "quadrupole_coupling_size_MHz": 1.58, "highest_NQR_line_MHz": 0.878}, "Cu": {"Vzz_1e21_V_per_m2": -4.34, "asymmetry": 0.56, "Vzz_axis": "towards a neighbouring Se", "isotope": "63Cu", "quadrupole_coupling_size_MHz": 23.1, "highest_NQR_line_MHz": 12.1}, "Pa": {"Vzz_1e21_V_per_m2": null}, "Se1": {"Vzz_1e21_V_per_m2": -6.75, "asymmetry": 0.05}, "Se2": {"Vzz_1e21_V_per_m2": 10.8, "asymmetry": 0.15}, "Se3": {"Vzz_1e21_V_per_m2": 28.8, "asymmetry": 0.31}}}, "ground_state": {"method": "r²SCAN", "program": "dft", "energy_above_hull_meV_per_atom": 21, "magnetic_order": "none"}, "notes_on_the_results": {"notes": ["In 10²¹ V/m², Vzz comes out as +25.6 (asymmetry 0.50) at Pa. That isn't given as a value, since the f shell may be partly filled, and this calculation can't be relied on for which of its orbitals are filled.", "By Löwdin's projections, Cu's d orbitals hold 9.71 electrons, and dxy + dx²−y² − (dxz + dyz)/2 − dz² is −0.02, with z along the axis of Vzz. These counts move charge from anions to cations, so they compare only between sites with like neighbours, and to about 0.03 electron. A positive imbalance makes Vzz more positive, but uneven p orbitals, which aren't counted, often outweigh it.", "At Na, Se1, Se2 and Se3, a coarser mesh of k-points may change the gradient by up to a quarter, or by 0.04 × 10²¹ V/m² where it is small.", "Where the asymmetry is near 1, Vzz's sign and axis say little."]}, "run_times": {"this_property": ["r²SCAN single point with electric field gradients, 2 runs (14 atoms): 46 s (270 k-points) and 65 s (560 k-points) on 16 vCPUs (Intel Xeon).", "r²SCAN single point (14 atoms, 270 k-points): 79 s on 16 vCPUs (Intel Xeon).", "Together these used 51 vCPU-minutes."]}}